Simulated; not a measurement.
{"formula": "C9H11N3S2", "space_group": "P-1", "property": "spin–orbit splittings at the band edges", "method": {"name": "r²SCAN with spin–orbit coupling", "program": "dft", "known_error": "In our tests on 11 semiconductors with no atom heavier than tellurium, r²SCAN's split-off energies were typically 5% under the measured ones (in Carrier and Wei, arXiv:cond-mat/0403409), while its gaps are usually too narrow, and its spin splittings have had only one test against measurement (Sakano et al., arXiv:1205.3005)."}, "notes": ["The bands, and so the gap, were made self-consistent with spin–orbit coupling, with no atom moved.", "The crystal has an inversion, which with time reversal keeps every level twofold, so no band's spins are split.", "Coordinates of k are in the reciprocal axes of the conventional cell.", "The remaining notes are on the crystal's structure and ground state.", "In a crystal of molecules, the gap in r²SCAN+rVV10 was typically 35 to 45% narrower than by G₀W₀ in our tests."], "caution": "The crystal's structure or ground state is in some doubt; see the notes after the results.", "values": {"r²SCAN_gap_without_the_coupling_eV": 2.37, "r²SCAN_gap_with_the_coupling_eV": 2.37, "valence_top_at": "near k = (0.31, −0.29, 0.15)", "conduction_bottom_at": "zone-boundary point k = (0.5, 0, 0)", "valence_spin_splitting_meV": 0, "valence_spin_splitting_coefficient_α_eV_Å": 0, "conduction_spin_splitting_meV": 0, "conduction_spin_splitting_coefficient_α_eV_Å": 0}, "structure": {"cell": {"a": 6.291, "b": 7.264, "c": 12.064, "alpha": 72.61, "beta": 73.39, "gamma": 79.44}, "sites": [["C", "2i", 0.0365, 0.1901, 0.2139], ["C", "2i", 0.0252, 0.7496, 0.0097], ["C", "2i", 0.0627, 0.7042, 0.131], ["C", "2i", 0.1885, 0.185, 0.0094], ["C", "2i", 0.1704, 0.7492, 0.8125], ["C", "2i", 0.2198, 0.1563, 0.1224], ["C", "2i", 0.2871, 0.6209, 0.1517], ["C", "2i", 0.2734, 0.8338, 0.4882], ["C", "2i", 0.2828, 0.2796, 0.5868], ["H", "2i", 0.0387, 0.6074, 0.3573], ["H", "2i", 0.0545, 0.1734, 0.3032], ["H", "2i", 0.1214, 0.8896, 0.4573], ["H", "2i", 0.2848, 0.4683, 0.202], ["H", "2i", 0.2608, 0.6845, 0.542], ["H", "2i", 0.3254, 0.162, 0.9351], ["H", "2i", 0.3174, 0.7219, 0.7433], ["H", "2i", 0.3852, 0.113, 0.1384], ["H", "2i", 0.3384, 0.6967, 0.2041], ["H", "2i", 0.3005, 0.9244, 0.5392], ["H", "2i", 0.4098, 0.6269, 0.0668], ["N", "2i", 0.0966, 0.311, 0.6717], ["N", "2i", 0.1116, 0.2633, 0.7867], ["N", "2i", 0.2022, 0.7188, 0.9216], ["S", "2i", 0.2907, 0.3488, 0.4412], ["S", "2i", 0.4913, 0.8413, 0.3539]], "relaxed_in": "r²SCAN+rVV10", "starting_structure": "a measured one from the Crystallography Open Database"}, "ground_state": {"method": "r²SCAN+rVV10", "program": "dft", "energy_above_hull_meV_per_atom": 233, "magnetic_order": "none"}, "notes_on_the_results": {"notes": ["Without the coupling, neither edge is a threefold level that lies clear of the other bands, so no split-off energy is given.", "The remaining notes are on the crystal's structure and ground state.", "The crystal's relaxation moved far from the starting structure.", "Its volume ends 8% smaller and its cell's b ends 11% shorter than in the measured structure from which it began. The calculation leaves out thermal and zero-point expansion."]}, "run_times": {"this_property": ["r²SCAN single point, 2 runs (50 atoms): 8 s (24 k-points) and 13 s (90 k-points) on 16 vCPUs (AMD EPYC).", "r²SCAN single point with band energies, 3 runs (50 atoms, 24 k-points): from 9 s (bands at 15 k-points) to 22 s (bands at 110 k-points) on 16 vCPUs (AMD EPYC), summing to 41 s.", "r²SCAN+SOC single point with band energies (50 atoms, 24 k-points, with a search for the band edges over many further k-points): 20 s on 16 vCPUs (AMD EPYC).", "Together these used 22 vCPU-minutes."]}}